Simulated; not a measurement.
{"film": "ScSi", "face": "ScSi(010)", "precursor": "Sc(Me-amd)3", "co_reactants": ["SiCl4", "H2"], "abbreviations": {"HMe-amd": "N,N'-dimethylacetamidine, C4H10N2", "Me-amd": "N,N'-dimethylacetamidinate, C4H9N2"}, "about": "A calculated cycle of thermal atomic layer deposition (ALD), in growth on one face of the film itself, so it says nothing of nucleation on another material. Its values are calculated, and use a measurement only where they say so. The precursor and the process may never have been tried, and volatility wasn't calculated. * marks an adsorbed species, (g) a gas and (s) a solid. Formulas show which atoms are joined, and no multiple bonds.", "caveat": "In rev-vdW-DF2's tests of this slab with Cl, CO and an adatom, a finer k-mesh than the energies' moved an energy of adsorption by up to 0.01 eV (0.6%), a wider cell (where the site was the same) by 0.007 eV (0.3%), and more held layers by 0.02 eV (1.1%), where the percentages are of those energies' mean size. Its low work function can bring the program's warning of density in the vacuum, but 7.5 Å more vacuum moved the energies of HN(CH₃)₂, CH₃ and Br by at most 0.001 eV (0.1% of their binding).", "series": ["Thermal ALD on ScSi(010) with SiCl4 and then H2, in which the metal's precursor changes", "Thermal ALD on ScSi(010) from Sc(Me-amd)3, in which the co-reactant changes", "Thermal ALD from Sc(Me-amd)3 and SiCl4 and then H2, in which the film or its face changes"], "conditions": "Sc(Me-amd)3 at 10 Pa for 2 s, then SiCl4 at 100 Pa for 10 s, then H2 at 100 Pa for 10 s, each followed by 5 s in vacuum.", "method": {"slab": "The slab was cut from the crystal at rev-vdW-DF2's lattice (a = 3.975, b = 9.870, c = 3.658 Å), and is 7.6 Å thick, with its lowest 50% of atoms held and Sc and Si outermost. In rev-vdW-DF2 it had the lowest surface energy of 26 endings of 9 low-index faces that aren't polar, each in its smallest cell, at chemical potentials midway between those of the film's equilibria with its two neighbouring solids.", "dft": "Plane-wave PAW DFT in our DFT code. Each adsorbed fragment and each step was calculated alone on a slab about 11 to 14 Å wide. Learned potentials proposed poses and paths, and rev-vdW-DF2 gave the structures and the adsorbates' harmonic vibrations. r²SCAN+rVV10, optB88-vdW and RPBE are single points on those. optB88-vdW is close kin to rev-vdW-DF2, so their agreement shows little. RPBE has no dispersion, and can leave a molecule unbound on those structures, which acts as a false barrier to its landing, so its kinetics means little for bulky precursors.", "network": "The steps were listed by rule: the loss of each ligand, the scissions of small fragments, chosen transfers of H and of ligands, and the ways to volatile products. A step outside that list may be faster. A metal complex or silane that any of our cycles doses is taken only in the pose in which it lands, even where a step makes it on the face. Some have a form that is lower by 0.2 to about 2 eV, so such a step can be far too slow. A larger ligand breaks down only by the one or two routes that a rough search with the learned potential PET-MAD found easiest, and takes H in one order. That choice matters: for one Ru precursor, adding other cycles' carbon fragments cut the growth 7 to 600 times, and the precursor's own deposition thousands of times.", "rates": "Harmonic transition-state theory, on the adsorbates' own modes less a saddle's lowest, with those under 50 cm⁻¹ raised to that, and ideal gases with their full entropy. There's no tunnelling, and equivalent paths count once. Diffusion and a molecule's landing in its adsorbed state are assumed to have no barrier. An atom joins or leaves a solid, with no barrier, as a bare adatom. On a flat face a lone one usually lies well above the solid, so the last ligand may leave more easily at a real step or island. A metal atom can also do so with one of the face's O, as at a kink, and in a further run with one halogen. Either can give etching, which may or may not be real. Where DFT's layers of a compound film's own elements, or of Al or Zn, gather into islands, atoms also pass straight between those and the solids, which can speed etching as well as growth, though a step's values are a lone adatom's. Other atoms first have to leave theirs.", "simulation": "Our own mean-field rate equations, with 15 sites a nm² and nothing fitted to measurements, ran from the clean face for up to 100 cycles. Residues can go on building up for thousands, so even a growth that isn't marked as still changing may later fall, or stop. By-products never return, one with a metal, Si or B but no C or H leaves no faster than its vapour pressure in that functional allows (where it isn't also a reactant, and the calculated solids and 100 Pa of O2 can make it up; RPBE's is often many powers of ten above the others', and can give false etching), and the face keeps its structure. In a cycle, residues stay on top and block the face, and a solid that their chemical potentials favour is only noted. The precursor was also run by itself, on the steps that all its cycles on this face share, and once more with its metal's carbides, nitrides, oxides and phosphides free to grow and one atomic layer of the film within reach. Any carbon of its own can also become graphite, with no barrier, in a third such run, and in no other. In those three its own O, and its N except on a nitride, are crowded as its other fragments are. No other solid has a surface of its own, so the model can miss the growth of an oxide that ends a real window. The cycles ended sooner only where they repeated exactly, or were very slow to integrate. Any others are marked as still changing if their deposit varied by over 5% plus 0.005 atoms a nm² in the last 30, unless they swing. A swing's mean can depend on the time steps. The metal and each calculated compound of the film's two elements can grow, with no barrier to nucleation or to mixing, though a bare metal atom reaches a compound only through its pure solid, and one atomic layer of the earlier film can react in each cycle, or in the whole of a reactant's run by itself. Many windows rest on that depth. Si or B that nothing takes up stays adsorbed, so its dose limits itself by assumption. Bare foreign adatoms that are under 1e-20 a site name no solid, unless the face also holds islands of them, or bare carbon chains.", "crowding": "A fragment's binding weakens as in DFT's layers of it, or of one with the same two or more atoms other than H, and steeply beyond the densest, which a small cell can make too sharp for a large ligand. Any other, and NH3, is raised by the layer's spreading pressure times its van der Waals footprint, and if it's volatile by at most its binding. Any attraction in DFT's layers is left out, unless single atoms gather into islands. A gas with a calculated vapour pressure counts as volatile above 1e-4 Pa, a sharp switch that can itself start or stop the growth. Only this cycle's own layers lend their curves, so another cycle on this face may crowd the same fragment differently. A molecule that may lie on top of the layer takes almost no room, so one that evaporates slowly can pile up past a layer. A metal complex's saddle is raised as its reactants are, and any other by the mean of its two sides. There are no hydrogen bonds between unlike species, so NH3 and H2O are hindered too much. In 5678 of our rev-vdW-DF2 calculations of a fragment or a saddle in a layer of another, made after this rule was chosen, the mean rise was 0.52 eV, and 0.80 eV by this rule, whose mean error was 0.50 eV (77% of the rises' mean size). 40% of those layers were of O, CO, Cl or F, and 75% on pure metals. A full layer can jam, since a step's products need their whole size in it, which can give a false lack of growth. Growth can be very sensitive to those sizes: making one residue 7% smaller cut one cycle's a hundredfold, and giving fragments that differ only in H their own sizes, in place of one, moved some onsets by over 200 K, in several functionals alike. The model also assumes that H crowds only H, that bare metal atoms crowd only each other, that a co-reactant's own O, N, halogen, Si, B, Al or Zn species crowd only each other (but for O beside a halide or oxide precursor), and that all the rest crowd each other. In DFT's layers those groups do crowd each other. The assumption stands in for a real layer's defects and for reactions on top of it, so the groups' amounts can add up to more than a real face holds. One further run has a single group. Where a layer was calculated in two cells, and its lone fragment binds more strongly in the wider one than in the narrower, that gain is left out, as is any smaller repulsion."}, "checks_against_measurements": ["This model missed our pass mark against published processes (70% of each outcome right, and temperatures within 50 K, better than guessing their median and 75% in order). So did an earlier version, whose cases guided its changes. It ran at its own doses, on flat faces, and is fitted to no case, but wasn't built blind to any. Growth counted, self-limited or not, at any temperature that the paper tried, unless one foreign solid stayed favoured. The figures are rev-vdW-DF2's. Its new cases are too few for a pass. Of 6 processes that grew the metal, it grew it in 3, but all of those are just old cases with one more dose. In 6 that grew an oxide or a nitride, it grew no metal, but nothing else either. For 7 precursors, its temperatures of decomposition were a mean 219 K from the published ones (42% of the absolute temperature; +162 K with its sign), or 120 K (23%; +40 K) if their carbon can become graphite, against 85 K for guessing their median. Many of the published ones are only upper bounds, and one is disputed. On the old cases, which are no test of the changes, it grew the metal in 19 of the 24 that did (RPBE in 4, and rev-vdW-DF2 in 2 if every adsorbate crowds every other), and wrongly in 3 of the 11 that didn't. It was off by 78 K (16%; +58 K) in 18 lowest reported temperatures of growth, against 47 K for guessing, and by 267 K (50%; +255 K) in 8 of decomposition, or 126 K (24%; +37 K) with graphite, against 86 K. Temperatures outside 50 to 650 °C count as those ends, and without graphite 9 of the 15 precursors didn't decompose below 650 °C. Most of the processes that grew the metal burn the ligands of Ru, Rh or Ir, and none confirms the model's growth from a chloride, or of a silicide or an aluminide.", "The model also missed our pass mark on published processes for Co, Cu, Ni, Pt, W and four nitrides, with no silicide or aluminide among them. They were listed beforehand, but the model was then changed after runs on closely related cycles, and a few weren't calculated. In rev-vdW-DF2 it grew the metal in 13 of 15 that did (7 if every adsorbate crowds every other, and 4 in RPBE), though two of those were only a Cu precursor's own decomposition. The count stayed at 13 until more of nitrogen's steps were added, which made it 14, but that came after these results had been seen, so the gain is no test. It grew the metal in just 2 of 12 more that had been set aside as poorer tests. It grew a conducting nitride in 2 of 10 that did, and only from 450 °C. Of 28 that gave an oxide, another nitride or nothing, it wrongly grew the conductor in 11 (4 with that crowding), and nothing in 14. With O₂ or O₃ as the only co-reactant, all 12 processes of Co, Cu, Ni and W really gave oxides, but it gave the metal in 7. It was off by a mean 122 K (23% of the absolute temperature; +89 K with its sign) in 11 lowest reported temperatures of growth, most of all on the nitrides, against 79 K for guessing their median. In 11 temperatures of decomposition, many only bounds and none on Cu or Ni, it was off by 264 K (51%; +264 K), or 135 K (26%; +84 K) with graphite, against 66 K. Those figures count as 650 °C the 2 that didn't grow below that, and the 7 that didn't decompose (1 with graphite).", "Against the tabulated enthalpies of 26 whole reactions of 12 precursors (halides, carbonyls and RuO₄), for each molecule of precursor, the mean absolute error was 1.57 eV (47% of the mean size) in rev-vdW-DF2, 1.59 (47%) in r²SCAN+rVV10, 1.94 (57%) in optB88-vdW and 1.76 (52%) in RPBE. Every one was too far uphill in every method, so the methods' spread doesn't show this error. VASP repeated three of them in all but RPBE, and was a further 0.05 to 0.36 eV uphill (2% to 13% of the error). In rev-vdW-DF2, 93 differences between them of over 0.3 eV (5.1 on average) were 15% off, and 95% had the right sign. So rev-vdW-DF2 missed our pass mark (0.5 eV and 15%). For 3 that burn two precursors' ligands, the mean absolute error was 5.53 eV (8.9% of the mean size) in rev-vdW-DF2, 4.46 (7.1%) in r²SCAN+rVV10, 5.67 (9.1%) in optB88-vdW and 4.88 (7.8%) in RPBE. So rev-vdW-DF2 missed our pass mark (the same).", "Against 15 barriers of small molecules on Ru, Rh, Ir and NiAl, derived from measurements (three are those of functionals that match molecular beams, one of them RPBE), the mean absolute error was 0.41 eV (46% of the mean size) in rev-vdW-DF2, 0.50 (55%) in r²SCAN+rVV10, 0.35 (39%) in optB88-vdW and 0.16 (18%) in RPBE. On average rev-vdW-DF2 put the 7 from the gas 0.56 eV (77%) too low, the 5 splittings on the surface 0.29 eV (31%) too low and the 3 recombinations 0.28 eV (22%) too high. In rev-vdW-DF2, 29 differences between them of over 0.2 eV (0.87 on average) were 58% off, and 86% had the right sign. So rev-vdW-DF2 missed our pass mark (0.2 eV and 25%, with differences under 50% off and 85% right in sign). RPBE met it. Trends between faces are barely tested. No measured case had a halogen, a precursor or a large ligand, or was on Mo or a silicide.", "Against 9 binding energies of H, O and small molecules on Ru, Rh and Ir, derived from measurements, the mean absolute error was 0.33 eV (29% of the mean size) in rev-vdW-DF2, 0.49 (43%) in r²SCAN+rVV10, 0.33 (29%) in optB88-vdW and 0.29 (25%) in RPBE. In rev-vdW-DF2, all of them were too strong. RPBE's error is mostly that of NH₃ and two alkanes, which it binds too weakly or not at all. In rev-vdW-DF2, 7 differences between them of over 0.2 eV (0.61 on average) were 25% off, and 100% had the right sign. So rev-vdW-DF2 missed our pass mark (0.2 eV and 25%, with differences under 50% off and 85% right in sign). Trends between faces are barely tested. No measured case had a halogen, a precursor or a large ligand, or was on Mo or a compound."], "this_network": {"fragments": 78, "steps": {"with a saddle": 102, "with no saddle on their lowest proposed path": 8, "with an estimated top": 5, "dropped, since a fragment of theirs falls apart by itself": 5, "left out for want of a value": 2}, "layers": 17, "left_out": ["SiCl* + H* → HCl* + Si*", "SiHCl* → SiCl* + H*"]}, "how_steps_are_given": "Each functional's list is the reaction energy and the barrier (electronic, in eV), and log10 of the rate constant per second at 200, 300 and 400 °C. All are for the bare face, and count from reactants that lie apart, so crowding changes them. A rate is the constant times each reactant's coverage, and a landing's is for one site at its dose's pressure. The bonds and the prefactor are rev-vdW-DF2's, and the prefactor goes with the electronic barrier at 300 °C. The lists of fastest steps rank only scissions, chosen transfers and desorption, and not additions or most other reverse steps, which may be faster.", "cycle": {"simulation": "rev-vdW-DF2's at 450 °C", "outcome": "self-limited growth, with solid ScN favoured", "its last cycle's balance for each Sc atom, to two figures, without traces but with side reactions, which an endless supply of gas can make huge": "1.3 Sc(Me-amd)3(g) + 4.3 SiCl4(g) → 0.01 Sc5Si3(s) + 0.95 ScSi(s) + 0.31 ScCl3(g) + 3.3 SiCl2(g) + 0.33 C2H4(g) + 5.3 C2H2(g) + 4 HCN(g) + 4 H2(g) + 1.9 N2(g) + 0.46 CH4(g) + 9.6 HCl(g)", "doubt": "For its gases to leave at 450 °C, the model's crowding has to weaken their binding: ScCl3's by at least 1.3 eV. On a real face they may stay, or react in another way.", "route": "One closed route along that cycle's net flows, for one unit of ScSi. Others run beside it, so its net reaction needn't be the balance. On balance this route takes up no H2.", "net": {"reaction": "Sc(Me-amd)3(g) + 13/2 SiCl4(g) → ScSi(s) + 11/2 SiCl2(g) + 3 C2H2(g) + 6 HCN(g) + 15 HCl(g)", "electronic energy, and free energy at 200, 300 and 400 °C with each gas at 1 bar, in eV": {"rev-vdW-DF2": [40.31, 21.47, 18.08, 14.68], "r²SCAN+rVV10": [44.77, 25.93, 22.53, 19.14], "optB88-vdW": [40.36, 21.52, 18.12, 14.73], "RPBE": [35.69, 16.84, 13.45, 10.05]}, "agreement": "The functionals agree on the sign at 300 °C, where they differ by up to 9.08 eV, or 50% of its mean size.", "by_other_methods": {"about": "Enthalpy at 298 K, partly from measurement. The gases and the solid's free atoms are in each method, in Gaussians, with rev-vdW-DF2's vibrations. The atoms condense by their elements' measured enthalpies of sublimation (CRC Handbook, 2000), and a compound forms from its elements in rev-vdW-DF2. It has no spin–orbit coupling, whose lowering of a heavy atom would put deposition further downhill. No rate or simulation uses it. Against the tabulated enthalpies of 12 reductions of gaseous halides and oxides by H₂, the mean absolute error was 0.46 eV (20% of the mean size) in ωB97M-V, 0.55 (23%) in ωB97M(2) and 0.35 (15%) in CCSD(T). So ωB97M-V missed our pass mark (0.5 eV and 15%). On the 26 reactions by which the slabs' methods were checked, the mean absolute error was 0.72 eV (21% of the mean size) in ωB97M-V, 0.85 (25%) in ωB97M(2) and 0.32 (9.4%) in CCSD(T). On the 3 that burn ligands, the mean absolute error was 1.68 eV (2.7% of the mean size) in ωB97M-V, 1.68 (2.7%) in ωB97M(2) and 0.32 (2.1%) in CCSD(T) (on the 1 that gave a value). No scored case had Rh or Ir.", "enthalpy_at_25_°C_eV": {"ωB97M-V": 38.1, "ωB97M(2)": 37.72}}}, "doses": [{"dose": "Sc(Me-amd)3", "sum": "Sc(Me-amd)3(g) + 2 CN* → Sc(CH3NC(CH3)NCH2)(Me-amd)* + 4 HCN(g) + 3 H2(g) + C2*", "steps": [{"step": "Sc(Me-amd)3(g) → Sc(Me-amd)3*", "rev-vdW-DF2": [-4.05, 0.0, 3.7, 3.6, 3.6], "r²SCAN+rVV10": [-4.23, 0.0, 3.7, 3.6, 3.6], "optB88-vdW": [-4.31, 0.0, 3.7, 3.6, 3.6], "RPBE": [-0.87, 0.0, 2.0, 0.5, -0.4]}, {"step": "Sc(Me-amd)3* → Sc(CH3NC(CH3)NCH2)(Me-amd)2* + H*", "rev-vdW-DF2": [0.03, 1.11, 3.8, 5.6, 6.8], "r²SCAN+rVV10": [0.01, 1.21, 2.7, 4.6, 6.0], "optB88-vdW": [-0.02, 1.13, 3.6, 5.4, 6.6], "RPBE": [0.03, 1.17, 3.2, 5.0, 6.3], "bonds_at_the_saddle": "C–H 1.72 Å", "log10_prefactor": 15.3}, {"step": "Sc(CH3NC(CH3)NCH2)(Me-amd)2* → Sc(Me-amd)2* + CH3NC(CH3)NCH2*", "rev-vdW-DF2": [-0.38, 0.78, 4.2, 5.5, 6.4], "r²SCAN+rVV10": [-0.25, 0.84, 3.6, 5.0, 6.0], "optB88-vdW": [-0.34, 0.73, 4.8, 6.0, 6.8], "RPBE": [-0.52, 0.88, 3.2, 4.6, 5.7], "bonds_at_the_saddle": "Sc–N 3.22 Å", "log10_prefactor": 12.4}, {"step": "Sc(Me-amd)2* → Sc(CH3NC(CH3)NCH2)(Me-amd)* + H*", "rev-vdW-DF2": [0.05, 0.97, 4.0, 5.5, 6.6], "r²SCAN+rVV10": [0.01, 1.01, 3.6, 5.2, 6.3], "optB88-vdW": [-0.01, 1.0, 3.7, 5.3, 6.4], "RPBE": [0.06, 1.08, 2.9, 4.5, 5.8], "bonds_at_the_saddle": "C–H 1.68 Å", "log10_prefactor": 14.0}, {"step": "CH3NC(CH3)NCH2* → CH3NC(CH3)N* + CH2*", "rev-vdW-DF2": [-0.04, 1.3, 0.6, 2.9, 4.5], "r²SCAN+rVV10": [-0.09, 1.41, -0.6, 1.9, 3.7], "optB88-vdW": [-0.08, 1.22, 1.4, 3.6, 5.1], "RPBE": [-0.13, 1.29, 0.7, 3.0, 4.7], "bonds_at_the_saddle": "C–N 2.28 Å", "log10_prefactor": 14.3}, {"step": "CH3NC(CH3)N* → CH3CNCH3* + N*", "rev-vdW-DF2": [0.52, 1.04, 1.6, 3.4, 4.7], "r²SCAN+rVV10": [0.6, 1.09, 1.1, 3.0, 4.3], "optB88-vdW": [0.5, 1.04, 1.5, 3.3, 4.6], "RPBE": [0.79, 1.46, -2.9, -0.3, 1.5], "bonds_at_the_saddle": "C–N 1.95 Å", "log10_prefactor": 12.5}, {"step": "CH3CNCH3* → CH3NCCH2* + H*", "rev-vdW-DF2": [-0.31, 0.74, 5.6, 6.7, 7.4], "r²SCAN+rVV10": [-0.33, 0.8, 5.0, 6.1, 7.0], "optB88-vdW": [-0.32, 0.76, 5.4, 6.5, 7.3], "RPBE": [0.05, 1.14, 1.3, 3.1, 4.4], "bonds_at_the_saddle": "C–H 1.71 Å", "log10_prefactor": 13.1}, {"step": "CH3NCCH2* → CH3NCCH* + H*", "rev-vdW-DF2": [-0.14, 0.87, 5.5, 6.9, 7.8], "r²SCAN+rVV10": [-0.17, 0.9, 5.1, 6.6, 7.6], "optB88-vdW": [-0.21, 0.82, 6.0, 7.3, 8.2], "RPBE": [-0.19, 0.87, 5.4, 6.8, 7.8], "bonds_at_the_saddle": "C–H 1.86 Å", "log10_prefactor": 14.5}, {"step": "CH3NCCH* → CH3N* + CHC*", "rev-vdW-DF2": [0.88, 1.4, -0.9, 1.6, 3.3], "r²SCAN+rVV10": [0.93, 1.47, -1.7, 0.9, 2.8], "optB88-vdW": [0.81, 1.34, -0.3, 2.1, 3.7], "RPBE": [0.96, 1.49, -1.9, 0.7, 2.6], "bonds_at_the_saddle": "C–N 2.18 Å", "log10_prefactor": 13.8}, {"step": "CH3N* → CH2N* + H*", "rev-vdW-DF2": [-0.01, 0.71, 7.3, 8.3, 9.0], "r²SCAN+rVV10": [-0.01, 0.77, 6.7, 7.8, 8.6], "optB88-vdW": [-0.07, 0.71, 7.2, 8.3, 9.0], "RPBE": [-0.14, 0.65, 7.9, 8.8, 9.5], "bonds_at_the_saddle": "C–H 1.69 Å", "log10_prefactor": 14.5}, {"step": "CH2N* → HCN* + H*", "rev-vdW-DF2": [0.19, 0.78, 5.9, 7.1, 7.9], "r²SCAN+rVV10": [0.18, 0.86, 5.0, 6.4, 7.3], "optB88-vdW": [0.11, 0.78, 5.9, 7.1, 7.9], "RPBE": [0.17, 0.87, 4.9, 6.3, 7.2], "bonds_at_the_saddle": "C–H 1.60 Å", "log10_prefactor": 13.9}, {"step": "CHC* → C2* + H*", "rev-vdW-DF2": [-0.18, 0.83, 5.2, 6.5, 7.5], "r²SCAN+rVV10": [-0.22, 0.86, 4.8, 6.2, 7.2], "optB88-vdW": [-0.19, 0.89, 4.5, 6.0, 7.0], "RPBE": [-0.1, 0.98, 3.6, 5.2, 6.3], "bonds_at_the_saddle": "C–H 1.62 Å", "log10_prefactor": 13.8}, {"step": "CH2* → CH* + H*", "rev-vdW-DF2": [-0.17, 0.93, 4.3, 5.8, 6.9], "r²SCAN+rVV10": [-0.21, 1.01, 3.5, 5.1, 6.3], "optB88-vdW": [-0.22, 0.93, 4.3, 5.8, 6.9], "RPBE": [-0.18, 1.0, 3.5, 5.2, 6.3], "bonds_at_the_saddle": "C–H 1.65 Å", "log10_prefactor": 14.0}, {"step": "CH* → C* + H*", "rev-vdW-DF2": [0.51, 1.23, 0.9, 3.0, 4.5], "r²SCAN+rVV10": [0.59, 1.33, -0.1, 2.2, 3.8], "optB88-vdW": [0.5, 1.21, 1.2, 3.2, 4.7], "RPBE": [0.7, 1.29, 0.3, 2.5, 4.1], "bonds_at_the_saddle": "C–H 1.84 Å", "log10_prefactor": 13.8}, {"step": "C* + N* → CN*", "rev-vdW-DF2": [-0.91, 1.04, 2.2, 4.1, 5.5], "r²SCAN+rVV10": [-1.04, 1.02, 2.4, 4.3, 5.6], "optB88-vdW": [-0.96, 1.01, 2.5, 4.4, 5.7], "RPBE": [-1.39, 0.86, 4.1, 5.7, 6.8], "bonds_at_the_saddle": "C–N 2.06 Å", "log10_prefactor": 13.2}, {"step": "CN* + H* → HCN*", "times": "3", "rev-vdW-DF2": [0.59, 1.15, 0.8, 2.9, 4.3], "r²SCAN+rVV10": [0.69, 1.25, -0.4, 1.9, 3.5], "optB88-vdW": [0.64, 1.23, -0.2, 2.1, 3.7], "RPBE": [0.65, 1.23, -0.1, 2.1, 3.7], "bonds_at_the_saddle": "C–H 1.42 Å", "log10_prefactor": 13.0}, {"step": "HCN* → HCN(g)", "times": "4", "rev-vdW-DF2": [1.78, 1.78, -2.2, 1.1, 3.3], "r²SCAN+rVV10": [1.89, 1.89, -3.3, 0.1, 2.5], "optB88-vdW": [1.86, 1.86, -3.0, 0.3, 2.7], "RPBE": [1.28, 1.28, 3.1, 5.4, 7.0], "log10_prefactor": 16.7}, {"step": "2 H* → H2*", "times": "3", "rev-vdW-DF2": [0.55, 1.13, 2.1, 4.2, 5.7], "r²SCAN+rVV10": [0.62, 1.21, 1.3, 3.5, 5.1], "optB88-vdW": [0.6, 1.19, 1.5, 3.7, 5.2], "RPBE": [0.55, 1.19, 1.5, 3.7, 5.2], "bonds_at_the_saddle": "H–H 1.36 Å", "log10_prefactor": 14.1}, {"step": "H2* → H2(g)", "times": "3", "rev-vdW-DF2": [0.22, 0.22, 11.9, 12.1, 12.3], "r²SCAN+rVV10": [0.24, 0.24, 11.7, 11.9, 12.1], "optB88-vdW": [0.22, 0.22, 11.8, 12.1, 12.2], "RPBE": [0.05, 0.05, 13.0, 13.1, 13.1], "log10_prefactor": 14.0}]}, {"dose": "SiCl4", "sum": "Sc(CH3NC(CH3)NCH2)(Me-amd)* + 13/2 SiCl4(g) → ScSi(s) + 11/2 SiCl2(g) + 2 HCN(g) + 15 HCl(g) + 2 C2* + 2 C* + 2 N*", "steps": [{"step": "Sc(CH3NC(CH3)NCH2)(Me-amd)* → Sc(Me-amd)* + CH3NC(CH3)NCH2*", "rev-vdW-DF2": [1.68, 2.13, -9.7, -5.8, -3.1], "r²SCAN+rVV10": [1.64, 2.12, -9.6, -5.8, -3.0], "optB88-vdW": [1.69, 2.1, -9.4, -5.6, -2.9], "RPBE": [1.36, 2.08, -9.1, -5.4, -2.7], "bonds_at_the_saddle": "Sc–N 3.59 Å", "log10_prefactor": 12.9}, {"step": "Sc(Me-amd)* → Sc(CH3NC(CH3)NCH2)* + H*", "rev-vdW-DF2": [0.11, 1.01, 3.6, 5.2, 6.3], "r²SCAN+rVV10": [0.11, 1.07, 2.9, 4.6, 5.8], "optB88-vdW": [0.07, 1.01, 3.6, 5.2, 6.3], "RPBE": [0.16, 1.1, 2.6, 4.4, 5.6], "bonds_at_the_saddle": "C–H 1.71 Å", "log10_prefactor": 14.1}, {"step": "Sc(CH3NC(CH3)NCH2)* → Sc* + CH3NC(CH3)NCH2*", "rev-vdW-DF2": [1.33, 1.63, -4.8, -1.7, 0.4], "r²SCAN+rVV10": [1.5, 1.83, -6.8, -3.5, -1.1], "optB88-vdW": [1.31, 1.59, -4.3, -1.4, 0.7], "RPBE": [1.13, 1.56, -4.0, -1.1, 0.9], "bonds_at_the_saddle": "Sc–N 4.23 Å", "log10_prefactor": 12.6}, {"step": "SiCl4(g) → SiCl3* + Cl*", "times": "13/2", "note": "No minimum was found for SiCl4*, whose pieces stand for it.", "rev-vdW-DF2": [-4.11, 0.0, 4.8, 4.8, 4.7], "r²SCAN+rVV10": [-4.1, 0.0, 4.8, 4.8, 4.7], "optB88-vdW": [-4.31, 0.0, 4.8, 4.8, 4.7], "RPBE": [-3.07, 0.0, 4.8, 4.8, 4.7]}, {"step": "CH3NC(CH3)NCH2* → CH3NC(CH3)N* + CH2*", "times": "2", "values": "as above"}, {"step": "CH3NC(CH3)N* → CH3CNCH3* + N*", "times": "2", "values": "as above"}, {"step": "SiCl3* → SiCl2* + Cl*", "times": "13/2", "rev-vdW-DF2": [-1.28, 0.0, 12.3, 12.3, 12.3], "r²SCAN+rVV10": [-1.3, 0.01, 12.2, 12.3, 12.3], "optB88-vdW": [-1.31, 0.0, 12.3, 12.3, 12.3], "RPBE": [-1.18, 0.01, 12.2, 12.2, 12.3], "bonds_at_the_saddle": "Cl–Si 2.56 Å", "log10_prefactor": 12.3}, {"step": "CH3CNCH3* → CH3NCCH2* + H*", "times": "2", "values": "as above"}, {"step": "CH3NCCH2* → CH3NCCH* + H*", "times": "2", "values": "as above"}, {"step": "CH3NCCH* → CH3N* + CHC*", "times": "2", "values": "as above"}, {"step": "SiCl2* → SiCl* + Cl*", "rev-vdW-DF2": [-1.14, 0.02, 12.3, 12.3, 12.3], "r²SCAN+rVV10": [-1.32, 0.01, 12.4, 12.4, 12.4], "optB88-vdW": [-1.2, 0.01, 12.4, 12.4, 12.4], "RPBE": [-1.27, 0.0, 12.6, 12.6, 12.6], "bonds_at_the_saddle": "Si–Cl 2.60 Å", "log10_prefactor": 12.5}, {"step": "SiCl2* → SiCl2(g)", "times": "11/2", "rev-vdW-DF2": [3.24, 3.24, -17.0, -11.2, -7.1], "r²SCAN+rVV10": [3.43, 3.43, -19.1, -12.9, -8.6], "optB88-vdW": [3.29, 3.29, -17.5, -11.6, -7.5], "RPBE": [2.38, 2.38, -7.9, -3.7, -0.7], "log10_prefactor": 17.3}, {"step": "CH3N* → CH2N* + H*", "times": "2", "values": "as above"}, {"step": "CH2N* → HCN* + H*", "times": "2", "values": "as above"}, {"step": "SiCl* → Cl* + Si*", "rev-vdW-DF2": [-1.16, 0.02, 11.9, 12.0, 12.0], "r²SCAN+rVV10": [-1.39, 0.0, 12.4, 12.4, 12.4], "optB88-vdW": [-1.19, 0.0, 12.1, 12.2, 12.2], "RPBE": [-1.32, 0.0, 12.6, 12.5, 12.5], "bonds_at_the_saddle": "Si–Cl 3.17 Å", "log10_prefactor": 12.2}, {"step": "CHC* → C2* + H*", "times": "2", "values": "as above"}, {"step": "HCN* → HCN(g)", "times": "2", "values": "as above"}, {"step": "CH2* → CH* + H*", "times": "2", "values": "as above"}, {"step": "CH* → C* + H*", "times": "2", "values": "as above"}, {"step": "Cl* + H* → HCl(g)", "times": "15", "note": "No minimum was found for HCl*, whose pieces stand for it.", "rev-vdW-DF2": [2.94, 2.94, -15.9, -10.5, -6.7], "r²SCAN+rVV10": [3.12, 3.12, -17.9, -12.1, -8.1], "optB88-vdW": [3.08, 3.08, -17.5, -11.8, -7.8], "RPBE": [2.57, 2.57, -12.0, -7.2, -3.9], "log10_prefactor": 15.3}, {"step": "Sc* → Sc(s)", "reaction_energy_eV": {"rev-vdW-DF2": -1.38, "r²SCAN+rVV10": -1.45, "optB88-vdW": -1.35, "RPBE": -1.39}}, {"step": "Sc(s) + Si* → ScSi(s)", "reaction_energy_eV": {"rev-vdW-DF2": -1.31, "r²SCAN+rVV10": -1.31, "optB88-vdW": -1.24, "RPBE": -1.1}}]}, {"dose": "H2", "sum": "3 H2(g) + 3 C2* + 2 C* + 2 N* → 3 C2H2(g) + 2 CN*", "steps": [{"step": "H2(g) → H2*", "times": "3", "rev-vdW-DF2": [-0.22, 0.0, 5.8, 5.7, 5.7], "r²SCAN+rVV10": [-0.24, 0.0, 5.8, 5.7, 5.7], "optB88-vdW": [-0.22, 0.0, 5.8, 5.7, 5.7], "RPBE": [-0.05, 0.0, 5.1, 5.2, 5.3]}, {"step": "H2* → 2 H*", "times": "3", "rev-vdW-DF2": [-0.55, 0.59, 7.3, 8.2, 8.8], "r²SCAN+rVV10": [-0.62, 0.59, 7.3, 8.1, 8.7], "optB88-vdW": [-0.6, 0.59, 7.3, 8.1, 8.7], "RPBE": [-0.55, 0.64, 6.7, 7.7, 8.3], "bonds_at_the_saddle": "H–H 1.36 Å", "log10_prefactor": 13.3}, {"step": "C2* + H* → CHC*", "times": "3", "rev-vdW-DF2": [0.18, 1.01, 2.5, 4.3, 5.6], "r²SCAN+rVV10": [0.22, 1.09, 1.6, 3.6, 5.0], "optB88-vdW": [0.19, 1.08, 1.7, 3.7, 5.1], "RPBE": [0.1, 1.08, 1.7, 3.7, 5.1], "bonds_at_the_saddle": "C–H 1.62 Å", "log10_prefactor": 13.2}, {"step": "CHC* + H* → C2H2*", "times": "3", "rev-vdW-DF2": [-0.19, 0.78, 4.8, 6.2, 7.2], "r²SCAN+rVV10": [-0.16, 0.84, 4.1, 5.7, 6.8], "optB88-vdW": [-0.07, 0.82, 4.3, 5.8, 6.9], "RPBE": [-0.09, 0.85, 4.0, 5.5, 6.6], "bonds_at_the_saddle": "C–H 1.70 Å", "log10_prefactor": 13.0}, {"step": "C2H2* → C2H2(g)", "times": "3", "rev-vdW-DF2": [2.1, 2.1, -4.8, -1.0, 1.6], "r²SCAN+rVV10": [2.21, 2.21, -6.0, -2.0, 0.8], "optB88-vdW": [2.05, 2.05, -4.3, -0.6, 2.0], "RPBE": [1.4, 1.4, 2.6, 5.1, 6.9], "log10_prefactor": 17.4}, {"step": "C* + N* → CN*", "times": "2", "values": "as above"}]}]}, "competing_reactions": {"fastest_steps_of_each_reactant_and_ligand": {"Sc(Me-amd)3*": [{"step": "Sc(Me-amd)3* → Sc(CH3NC(CH3)NCH2)(Me-amd)2* + H*", "values": "as above"}, {"step": "Sc(Me-amd)3* → Sc(Me-amd)2* + Me-amd*", "note": "Its top is the highest of several saddles.", "rev-vdW-DF2": [-0.8, 0.88, 3.3, 4.8, 5.9], "r²SCAN+rVV10": [-0.72, 0.92, 2.9, 4.5, 5.6], "optB88-vdW": [-0.76, 0.85, 3.7, 5.1, 6.1], "RPBE": [-1.05, 0.87, 3.5, 4.9, 6.0], "bonds_at_the_saddle": "Sc–N 3.28 Å", "log10_prefactor": 12.6}, {"step": "Sc(Me-amd)3* + H* → Sc(Me-amd)2* + HMe-amd*", "note": "Its top is the highest of several saddles.", "rev-vdW-DF2": [0.46, 1.55, -3.4, -0.6, 1.4], "r²SCAN+rVV10": [0.64, 1.64, -4.4, -1.4, 0.8], "optB88-vdW": [0.56, 1.64, -4.4, -1.3, 0.8], "RPBE": [0.28, 1.62, -4.1, -1.1, 1.0], "bonds_at_the_saddle": "Sc–N 2.26 Å, N–H 1.37 Å", "log10_prefactor": 13.1}, {"step": "Sc(Me-amd)3* → Sc(Me-amd)3(g)", "rev-vdW-DF2": [4.05, 4.05, -19.2, -11.8, -6.7], "r²SCAN+rVV10": [4.23, 4.23, -21.1, -13.4, -8.0], "optB88-vdW": [4.31, 4.31, -21.9, -14.1, -8.6], "RPBE": [0.87, 0.87, 13.0, 13.1, 13.1], "log10_prefactor": 23.8}], "H2*": [{"step": "H2* → H2(g)", "values": "as above"}, {"step": "H2* → 2 H*", "values": "as above"}], "Me-amd*": [{"step": "Me-amd* → CH3NC(CH3)NCH2* + H*", "rev-vdW-DF2": [0.45, 1.42, -0.4, 1.9, 3.6], "r²SCAN+rVV10": [0.49, 1.54, -1.6, 0.9, 2.7], "optB88-vdW": [0.4, 1.45, -0.7, 1.7, 3.4], "RPBE": [0.57, 1.53, -1.6, 0.9, 2.7], "bonds_at_the_saddle": "C–H 1.84 Å", "log10_prefactor": 14.4}, {"step": "Me-amd* → CH3CNCH3* + CH3N*", "rev-vdW-DF2": [0.76, 1.65, -4.0, -1.2, 0.8], "r²SCAN+rVV10": [0.86, 1.8, -5.7, -2.6, -0.3], "optB88-vdW": [0.73, 1.56, -3.2, -0.5, 1.5], "RPBE": [0.98, 2.02, -8.0, -4.5, -2.0], "bonds_at_the_saddle": "N–C 2.12 Å", "log10_prefactor": 13.3}]}, "the_precursor_alone": {"about": "One dose and purge of the precursor on the clean face at 400 °C, in rev-vdW-DF2's simulation.", "gases_given_off_less_taken_up_per_nm2": {"H2(g)": 4.3, "Sc(Me-amd)3(g)": -0.99, "HCN(g)": 0.64, "C2H2(g)": 0.068, "CH3NC(CH3)NCH2(g)": 0.02, "CH3NCCH2(g)": 0.012, "CH3CHNCH3(g)": 0.0064}, "left_on_each_nm2": {"C2*": 1.2, "N*": 1.1, "Sc(CH3NC(CH3)NCH2)(Me-amd)*": 0.98, "C*": 0.26, "CN*": 0.17, "CH3NCCH*": 0.06}, "one_of_its_routes": "Sc(Me-amd)3(g) → Sc(CH3NC(CH3)NCH2)(Me-amd)* + HCN(g) + 9/2 H2(g) + 3/2 C2* + N*", "steps": [{"step": "Sc(Me-amd)3(g) → Sc(Me-amd)3*", "values": "as above"}, {"step": "Sc(Me-amd)3* → Sc(CH3NC(CH3)NCH2)(Me-amd)2* + H*", "values": "as above"}, {"step": "Sc(CH3NC(CH3)NCH2)(Me-amd)2* → Sc(Me-amd)2* + CH3NC(CH3)NCH2*", "values": "as above"}, {"step": "Sc(Me-amd)2* → Sc(CH3NC(CH3)NCH2)(Me-amd)* + H*", "values": "as above"}, {"step": "CH3NC(CH3)NCH2* → CH3NC(CH3)N* + CH2*", "values": "as above"}, {"step": "CH3NC(CH3)N* → CH3CNCH3* + N*", "values": "as above"}, {"step": "CH3CNCH3* → CH3NCCH2* + H*", "values": "as above"}, {"step": "CH3NCCH2* → CH3NCCH* + H*", "values": "as above"}, {"step": "CH3NCCH* → CH3N* + CHC*", "values": "as above"}, {"step": "CH3N* → CH2N* + H*", "values": "as above"}, {"step": "CH2N* → HCN* + H*", "values": "as above"}, {"step": "HCN* → HCN(g)", "values": "as above"}, {"step": "CH2* → CH* + H*", "values": "as above"}, {"step": "CH* → C* + H*", "times": "1/2", "values": "as above"}, {"step": "CH* + C* → CHC*", "times": "1/2", "rev-vdW-DF2": [-0.6, 1.1, 1.7, 3.7, 5.1], "r²SCAN+rVV10": [-0.58, 1.15, 1.1, 3.3, 4.8], "optB88-vdW": [-0.62, 1.08, 1.9, 3.9, 5.3], "RPBE": [-0.8, 0.97, 3.1, 4.9, 6.1], "bonds_at_the_saddle": "C–C 2.33 Å", "log10_prefactor": 13.4}, {"step": "CHC* → C2* + H*", "times": "3/2", "values": "as above"}, {"step": "2 H* → H2*", "times": "9/2", "values": "as above"}, {"step": "H2* → H2(g)", "times": "9/2", "values": "as above"}]}, "by_thermodynamics": {"about": "Each reactant's most favourable overall reaction by itself or with the film, whatever its rate, among the calculated solids and this network's gases, by rev-vdW-DF2's free energy at 300 °C.", "Sc(Me-amd)3": {"reaction": "12 ScSi(s) + Sc(Me-amd)3(g) → 7 ScH2(s) + 6 ScN(s) + 12 SiC(s) + 13/2 H2(g)", "electronic energy, and free energy at 200, 300 and 400 °C with each gas at 1 bar, in eV": {"rev-vdW-DF2": [-19.26, -23.01, -23.17, -23.35], "r²SCAN+rVV10": [-21.31, -25.06, -25.21, -25.4], "optB88-vdW": [-21.29, -25.04, -25.2, -25.38], "RPBE": [-10.32, -14.07, -14.22, -14.41]}, "agreement": "The functionals agree on the sign at 300 °C, where they differ by up to 10.99 eV, or 50% of its mean size."}, "SiCl4": {"reaction": "4/3 ScSi(s) + SiCl4(g) → 4/3 ScCl3(s) + 7/3 Si(s)", "electronic energy, and free energy at 200, 300 and 400 °C with each gas at 1 bar, in eV": {"rev-vdW-DF2": [-3.74, -2.86, -2.69, -2.53], "r²SCAN+rVV10": [-4.02, -3.14, -2.97, -2.81], "optB88-vdW": [-4.25, -3.38, -3.21, -3.04], "RPBE": [-2.5, -1.62, -1.45, -1.29]}, "agreement": "The functionals agree on the sign at 300 °C, where they differ by up to 1.76 eV, or 68% of its mean size."}, "H2": "none"}, "decomposition_in_the_gas": {"method": "Single points in Gaussian bases in our DFT code, on PBE0-D3(BJ) structures, for the single steps that a search with the learned potential OrbMol-v2 found likeliest. Saddles have transition-state theory's rates, and bonds that break without one a ceiling, from rejoining at every collision. The rates are for 10 Pa of the vapour in 100 Pa of N2, and are forward ones alone, so less is lost where the products rejoin. Surfaces, chains and routes of several steps aren't counted, and can be far faster. Against 5 measured rates of silanes' and aluminium alkyls' eliminations at high pressure, the rates were off by a mean factor of 18.1 in ωB97M-V, 19.8 in PBE0-D3(BJ) and 86.0 in r²SCAN-D4. As free-energy barriers, in ωB97M-V, 8 differences between them of over 0.2 eV (0.68 on average) were 29% off, and 100% had the right sign. So ωB97M-V missed our pass mark (tenfold, with differences under 50% off and 85% right in sign). No transition metal's rate was checked, nor the slowing at low pressure. These rates aren't in the simulation.", "Sc(Me-amd)3": {"fastest_at_400_°C": "Sc(Me-amd)3 → Sc(CH3NC(CH2)NCH3)(Me-amd) + HMe-amd", "log10 of a ceiling on the calculated channels' forward rate per second at 200, 300 and 400 °C": {"ωB97M-V": [-11.9, -6.5, -2.8], "PBE0-D3(BJ)": [-10.9, -5.7, -2.0], "r²SCAN-D4": [-10.8, -5.7, -2.0], "ωB97M(2)": [-12.3, -6.8, -3.0]}}, "SiCl4": {"fastest_at_400_°C": "SiCl4 → SiCl3 + Cl", "log10 of a ceiling on the calculated channels' forward rate per second at 200, 300 and 400 °C": {"ωB97M-V": [-33.7, -25.2, -19.3], "PBE0-D3(BJ)": [-31.8, -23.6, -18.0], "r²SCAN-D4": [-31.6, -23.5, -17.9], "ωB97M(2)": [-33.3, -24.9, -19.1], "CCSD(T)": [-32.7, -24.4, -18.6]}}, "H2": {"fastest_at_400_°C": "H2 → 2 H", "log10 of a ceiling on the calculated channels' forward rate per second at 200, 300 and 400 °C": {"ωB97M-V": [-39.8, -31.6, -25.8], "PBE0-D3(BJ)": [-38.0, -30.1, -24.5], "r²SCAN-D4": [-39.4, -31.3, -25.6], "ωB97M(2)": [-39.8, -31.6, -25.8], "CCSD(T)": [-40.2, -31.9, -26.1]}}}}, "simulated_growth": {"about": "Simulated every 25 °C. Growth is the metal's atoms a nm² in the last cycle, and counts from 0.15. It's unlimited, as in chemical vapour deposition, if it's over 30 or if a dose of the precursor by itself still deposits over a quarter as much after 200 to 1,900 s of it, on the shared steps, which lack any traps or routes that this cycle's add. That deposit may then still be changing, by tenfold or more. What one reactant deposits otherwise is named at about that share, and etching is a net loss of the metal. Such rates assume an endless supply of gas. Self-limited growth needn't be saturated, since the cycle may clear the residues that stop a reactant by itself. A window is where growth is self-limited, the metal's share of the deposit is within 9 at.% of the film's, the precursor doesn't go on depositing with its residues, and no foreign solid is named. One is named only if it's favoured at the end of every dose (in unlimited growth, of the precursor's), among the elements and the incomplete set of compounds, nearly all binary, that were calculated. The face also has to hold over one atom a nm² of each of its foreign elements, even if only in whole ligands, so a solid may be favoured within a window too. Of several, the one that gains most for each of its atoms is named, though another may be more stable. All four functionals put every checked deposition from a halide, a carbonyl or RuO4 too far uphill, by about half of its enthalpy's mean size, so a lack of growth, or etching, may be false even where they agree.", "doubt": "The precursor's carbon has no sink in the model's main runs, so any that stays shuts the face, and limits the growth by assumption. A lack of deposition by the precursor alone, or a window's upper end, is therefore no sign that it's stable. In the other limit, if its carbon can also become graphite with no barrier, which may be too easy, the precursor alone first goes on depositing at 475 °C in rev-vdW-DF2. Only bare C atoms and chains become graphite, so any other fragments can jam the face, and delay that by over 100 K. Near or below the simulated amounts of Cl* and N*, DFT's layers rebuild the face or react, so their saturation is unsure, and a real face may go on reacting.", "rev-vdW-DF2": {"outcomes": {"50 °C": "no growth of ScSi, with solid C favoured", "75 to 125 °C": "no growth of ScSi, with solid ScN favoured", "150 to 225 °C": "no growth of ScSi, with solid C favoured", "250 to 425 °C": "no growth of ScSi, with solid ScN favoured", "450 to 500 °C": "self-limited growth, with solid ScN favoured", "525 °C": "no growth of ScSi, with solid ScN favoured", "550 to 650 °C": "self-limited growth, with solid C favoured"}, "°C": [100, 150, 200, 250, 300, 350, 400], "Sc in a cycle": [0, 0, 0, 0, 0, 0, 0.025], "Si in a cycle": [0, 0, 0, 0, 0, 0, 0.025], "Sc from the precursor alone, with no sink for its carbon": [0, 0, 0, 0, 0, 0, 0.0056], "Sc from the precursor alone, if its residues can form solids, and its carbon graphite, with no barrier": [0, 0, 0, 0, 0, 0, 0.0086], "C left in broken ligands by its first dose": [4.5, 4.1, 4.6, 7.5, 7.5, 7.5, 7.0], "at_400_°C_where_the_cycles_give_no_growth": {"left_on_each_nm2": {"Cl*": 6.8, "N*": 6.1, "Sc(CH3NC(CH3)NCH2)(Me-amd)*": 0.79}}}, "r²SCAN+rVV10": {"outcomes": {"50 °C": "no growth of ScSi, with solid SiC favoured", "75 to 125 °C": "no growth of ScSi, with solid ScCl3 favoured", "150 to 175 °C": "no growth of ScSi, with solid ScN favoured", "200 to 300 °C": "no growth of ScSi, with solid C favoured", "325 to 550 °C": "no growth of ScSi, with solid ScN favoured", "575 to 625 °C": "self-limited growth, with solid ScN favoured", "650 °C": "self-limited growth, with solid C favoured"}, "°C": [100, 150, 200, 250, 300, 350, 400], "Sc in a cycle": [0, 0, 0, 0, 0, 0, 0.013], "Si in a cycle": [0, 0, 0, 0, 0, 0, 0.016], "Sc from the precursor alone, with no sink for its carbon": [0, 0, 0, 0, 0, 0, 0], "Sc from the precursor alone, if its residues can form solids, and its carbon graphite, with no barrier": [0, 0, 0, 0, 0, 0, 0], "still_changing_in_the_last_cycle": "425 °C", "C left in broken ligands by its first dose": [4.4, 4.0, 4.1, 4.7, 7.5, 7.5, 7.4], "at_400_°C_where_the_cycles_give_no_growth": {"left_on_each_nm2": {"N*": 8.2, "Cl*": 6.8, "Sc(CH3NC(CH3)NCH2)(Me-amd)*": 0.58}, "most_limiting_step": "The face is still slowly filling with N, of which the doses remove less than they bring."}}, "optB88-vdW": {"outcomes": {"50 °C": "no growth of ScSi, with solid C favoured", "75 to 125 °C": "no growth of ScSi, with solid ScN favoured", "150 to 250 °C": "no growth of ScSi, with solid C favoured", "275 to 475 °C": "no growth of ScSi, with solid ScN favoured", "500 °C": "self-limited growth, with solid ScN favoured", "525 to 575 °C": "no growth of ScSi, with solid ScN favoured", "600 to 650 °C": "self-limited growth, with solid C favoured"}, "°C": [100, 150, 200, 250, 300, 350, 400], "Sc in a cycle": [0, 0, 0, 0, 0, 0, 0.01], "Si in a cycle": [0, 0, 0, 0, 0, 0, 0.011], "Sc from the precursor alone, with no sink for its carbon": [0, 0, 0, 0, 0, 0, 0.0074], "Sc from the precursor alone, if its residues can form solids, and its carbon graphite, with no barrier": [0, 0, 0, 0, 0, 0, 0.013], "C left in broken ligands by its first dose": [4.6, 4.1, 5.2, 7.5, 7.5, 7.4, 6.8], "at_400_°C_where_the_cycles_give_no_growth": {"left_on_each_nm2": {"N*": 10, "Cl*": 6.8, "Sc(CH3NC(CH3)NCH2)(Me-amd)*": 0.37}, "most_limiting_step": "The face is still slowly filling with N, of which the doses remove less than they bring."}}, "RPBE": {"outcomes": {"50 to 175 °C": "no growth of ScSi, with solid ScCl3 favoured", "200 to 500 °C": "no growth of ScSi", "525 to 650 °C": "etching"}, "°C": [100, 150, 200, 250, 300, 350, 400], "Sc in a cycle": [0, 0, 0, 0, 0, 0, 0], "Si in a cycle": [0, 0, 0, 0, 0, 0, 0], "Sc from the precursor alone, with no sink for its carbon": [0, 0, 0, 0, 0, 0, 0], "Sc from the precursor alone, if its residues can form solids, and its carbon graphite, with no barrier": [0, 0, 0, 0, 0, 0, 0], "C left in broken ligands by its first dose": [0, 0, 0, 0, 0, 0, 0], "at_400_°C_where_the_cycles_give_no_growth": {"left_on_each_nm2": {"Cl*": 3.5}}}, "rev-vdW-DF2, if every adsorbate crowds every other": {"50 to 125 °C": "no growth of ScSi, with solid ScCl3 favoured", "150 to 350 °C": "no growth of ScSi, with solid C favoured", "375 to 475 °C": "no growth of ScSi, with solid ScN favoured", "500 to 525 °C": "no growth of ScSi", "550 °C": "unlimited growth, with solid ScN favoured", "575 to 650 °C": "unlimited growth, off the film's composition, with solid ScN favoured"}, "rev-vdW-DF2, if a metal atom can join or leave the film with one halogen, as at a kink": {"50 °C": "no growth of ScSi, with solid C favoured", "75 to 125 °C": "no growth of ScSi, with solid ScN favoured", "150 to 225 °C": "no growth of ScSi, with solid C favoured", "250 to 525 °C": "no growth of ScSi, with solid ScN favoured", "550 °C": "no growth of ScSi, with solid C favoured", "575 to 625 °C": "etching, with solid C favoured", "650 °C": "etching, with solid C favoured; a dose converts or removes nearly all of the main solid within reach, so the amounts may depend on that assumed depth"}}, "one_simulated_cycle": {"about": "Cycle 42 of rev-vdW-DF2's simulation at 450 °C, on each nm². Only the largest amounts are given.", "doses": [{"dose": "Sc(Me-amd)3", "gases_given_off_less_taken_up": {"H2(g)": 1.3, "HCN(g)": 0.55, "Sc(Me-amd)3(g)": -0.23, "N2(g)": 0.096, "C2H2(g)": 0.013}, "left_after_its_purge": {"Cl*": 6.2, "N*": 5.6, "C2*": 0.8, "Sc(CH3NC(CH3)NCH2)(Me-amd)*": 0.69, "C*": 0.083, "CN*": 0.052}, "change_in_solids": {"ScSi(s)": -0.044}}, {"dose": "SiCl4", "gases_given_off_less_taken_up": {"HCl(g)": 1.2, "SiCl4(g)": -0.76, "SiCl2(g)": 0.59, "H2(g)": 0.2, "N2(g)": 0.18, "HCN(g)": 0.12, "ScCl3(g)": 0.051}, "left_after_its_purge": {"Cl*": 6.9, "N*": 5.5, "C2*": 1.1, "Sc(CH3NC(CH3)NCH2)(Me-amd)*": 0.59, "C*": 0.1, "CN*": 0.075}, "change_in_solids": {"ScSi(s)": 0.29, "Sc5Si3(s)": -0.038}}, {"dose": "H2", "gases_given_off_less_taken_up": {"C2H2(g)": 0.92, "H2(g)": -0.78, "HCl(g)": 0.54, "CH4(g)": 0.081, "N2(g)": 0.059, "C2H4(g)": 0.059, "HCN(g)": 0.055}, "left_after_its_purge": {"Cl*": 6.2, "N*": 5.5, "Sc(CH3NC(CH3)NCH2)(Me-amd)*": 0.5, "C2*": 0.4, "CN*": 0.17}, "change_in_solids": {"ScSi(s)": -0.076, "Sc5Si3(s)": 0.025}}]}, "simulated_window_up_to_400_°C": {"rev-vdW-DF2": "none", "r²SCAN+rVV10": "none", "optB88-vdW": "none", "RPBE": "none", "agreement": "No functional has one.", "rev-vdW-DF2, if every adsorbate crowds every other": "none", "rev-vdW-DF2, if the steps whose tops weren't found have no barrier": "none", "rev-vdW-DF2, if a metal atom can join or leave the film with one halogen, as at a kink": "none"}}